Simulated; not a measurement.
{"formula": "GeO", "space_group": "Pca2_1", "property": "point defect", "of": {"defect": "Ni on Ge's site"}, "method": {"name": "HSE06 supercell at one k-point, with the atoms held where r²SCAN+rVV10 left them after a search in PBEsol, and corrected for its size", "program": "VASP 6.6.1, with our DFT code for the band gap and the permittivities, and pydefect 0.10.1 for the correction", "known_error": "Twelve levels of V to Ni in five semiconductors, none an oxide or halide, lay 0.2 eV too near the valence band on average and up to 0.75."}, "notes": ["Charges from +2 to −2 were calculated, in a supercell of 64 atoms whose images lie 10.5 Å apart. There, at one mean-value k-point, away from Γ, VASP relaxed 23 defect structures with PBEsol, and then, with r²SCAN+rVV10, the best at each charge that the defect held. A relaxation stops, often at its first step in the second functional, once it is predicted to gain under 4 meV more in the first or 8 meV in the second, and that gain is counted. One that runs out of steps may have up to 50 meV left. The size correction (after Kumagai and Oba) uses a static permittivity of 8.1 to 11.7 by axis.", "Where Ni has a partly filled d or f shell, its levels are less sure, since its structures and spins come from semilocal functionals, and a hybrid too can misplace such a shell.", "The remaining notes are on the crystal's structure and ground state.", "The gap in r²SCAN+rVV10 is typically 20 to 30% too narrow, by our tests."], "caution": "Some of these results are doubtful; see the notes after them.", "values": {"host_band_gap_eV": 2.71, "stable_charges": [0, -1, -2], "transition_levels": [{"charges": "0/-1", "above_valence_band_eV": 1.44, "below_conduction_band_eV": 1.27}, {"charges": "-1/-2", "above_valence_band_eV": 1.96, "below_conduction_band_eV": 0.75}]}, "structure": {"cell": {"a": 5.054, "b": 5.268, "c": 4.739}, "sites": [["Ge", "4a", 0.0372, 0.22, 0], ["O", "4a", 0.1232, 0.0951, 0.369]], "relaxed_in": "r²SCAN+rVV10", "starting_structure": "a guess, made by putting other elements into another crystal's structure, and relaxing or resizing it with learned potentials"}, "ground_state": {"method": "r²SCAN+rVV10", "program": "our DFT code", "energy_above_hull_meV_per_atom": 170, "magnetic_order": "none"}, "notes_on_the_results": {"notes": ["VASP then ran HSE06 on three of the defect's structures and on the perfect cell, with the atoms held. Those are the states that were stable in r²SCAN or might become so, with any other spin that lay lowest in PBEsol but that neither of the two could hold, and the hybrid hasn't tested any other charge. The valence-band top is the perfect cell's highest level, moved by r²SCAN's step from its k-point to the true top, and the gap of 2.7 eV is HSE06's by our DFT code.", "As the Fermi level rises through the gap, the defect's charge goes from 0 to −1, then −2. (0/−1) lies 1.44 eV above the valence-band top and 1.27 eV below the conduction-band bottom. (−1/−2) lies 1.96 eV above the valence-band top and 0.75 eV below the conduction-band bottom. No positive state was found to be stable in the gap.", "Counting from the valence-band top, the study from r²SCAN+rVV10's energies, in the same gap, has (0/−1) at 1.21 eV; (−1/−2) at 1.38 eV.", "At a charge of 0, with two unpaired electrons and 88% of the atoms' spin on one Ni, it has 3 O at 1.86 to 1.92 Å, where Ge had 3 O at 1.92 to 1.95 Å, and lies 0.4 Å off the site. At a charge of −1, with one unpaired electron and 88% of the atoms' spin on one Ni, it has 1 O at 1.90 Å and 1 Ge at 2.23 Å, where Ge had 3 O at 1.92 to 1.95 Å (of which 2 O are now 4.09 to 4.21 Å away), and lies 2.6 Å off the site. At a charge of −2, it has 1 O at 1.92 Å and 2 Ge at 2.15 to 2.32 Å, where Ge had 3 O at 1.92 to 1.95 Å (of which 2 O are now 4.11 to 4.18 Å away), and lies 2.6 Å off the site.", "At a charge of −1 and −2 it has moved so far that it is really an interstitial beside a vacancy. An electron that might trap itself beside it wasn't sought. Only the nearest neighbours are listed, so longer bonds may be left out.", "HSE06 often makes so wide a gap too narrow, by a few tenths of an eV or, in the widest, by over 2 eV, so levels may lie further from one edge or both than is given, and one just inside the true gap may be missed."]}, "run_times": {"this_property": ["Our DFT code, r²SCAN single point, 2 runs (8 atoms): 8 s (96 k-points) and 16 s (300 k-points) on 4 vCPUs (AMD EPYC).", "Our DFT code, r²SCAN single point with band energies, 2 runs (8 atoms, 96 k-points): 10 s (bands at 21 k-points) and 19 s (bands at 114 k-points) on 4 vCPUs (AMD EPYC).", "Our DFT code, HSE06 single point with band energies (8 atoms, 5×5×5 k-mesh, bands at 2 k-points): 34 s on 16 vCPUs (AMD EPYC).", "Our DFT code, r²SCAN single point with band energies (8 atoms, 192 k-points, bands at 4 k-points): 9 s on 4 vCPUs (AMD EPYC).", "Our DFT code, r²SCAN DFPT Γ-point phonons, permittivity and Born charges with their ground state (8 atoms, 108 k-points, further k-points of its own for the field's response): 20 s on 16 vCPUs (AMD EPYC).", "pydefect, finite-size charge corrections, 25 runs: 2 to 3 s each on 4 vCPUs (AMD EPYC), summing to 55 s.", "Its runs, timed or not, include those on the perfect crystal, and the semilocal search for the defect's structures."]}}